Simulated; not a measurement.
{"formula": "Sr3Rh3Si2", "space_group": "Pnma", "property": "relaxed structure and formation energy", "method": {"name": "r²SCAN", "program": "dft", "known_error": "On alloys and other crystals with few anions or none in our tests, it missed measured formation enthalpies by 0.05 eV per atom and volumes by 1.5% on average. Its competing phases and elements may have used any of our builds. Put on one zero, their energies agreed within 0.13 meV per atom in nine of ten, but about one magnetic run in fifty ended in another state."}, "notes": ["A learned potential took the relaxation's first steps, and DFT finished it. No distortion of lower symmetry was looked for, except any that an order of spins or orbitals brings, so the crystal may be unstable against one.", "The hull is built from a list of measured and predicted phases of these elements, in the same method. Most of those were relaxed by a learned potential and then loosely by DFT, which in a few left the potential's cell as it was.", "In our tests the cohesive energies of 22 transition metals missed by 0.4 eV per atom on average, and a compound carries its elements' errors in proportion.", "The states at the Fermi level are averaged over about 0.1 eV.", "A label such as Sr1 counts that element's sites, in the structure's order.", "The formation energy is relative to fcc Sr (ferromagnetic in r²SCAN, unlike the real metal; the moments lower that metal by about 8 meV per Sr atom), fcc Rh and diamond Si.", "Our list of phases has no other structure of this formula, so none was compared."], "values": {"formation_energy_eV_per_atom": -0.683, "energy_above_hull_meV_per_atom": 47, "cohesive_energy_eV_per_atom": 4.56, "band_gap_eV": 0.0, "states_at_fermi_level_per_eV_per_atom": 0.51, "unenhanced_sommerfeld_coefficient_mJ_per_K2_per_mol_of_atoms": 1.21, "density_g_per_cm3": 5.88, "volume_Å3_per_atom": 22.15, "magnetic_order": "none", "dimensions_of_bonding": 3, "is_polar": false, "nearest_neighbours_Å": {"Rh–Si": 2.4, "Sr–Rh": 2.83}, "neighbours": {"Sr1": "4 Rh (1 at 2.83, 1 at 2.86 and 2 at 3.08 Å), 4 Si (2 at 3.27 and 2 at 3.36 Å) and 4 Sr (2 at 3.67 and 2 at 3.75 Å) [1 more Rh at 3.73 Å]", "Sr2": "7 Rh at 2.97 to 3.49 Å, 4 Si at 3.19 to 3.39 Å and 3 Sr (1 at 3.61, 1 at 3.67 and 1 at 3.75 Å)", "Rh1": "2 Si at 2.50 Å (136° apart) and 6 Sr (2 at 2.83 to 2.86 and 4 at 3.26 to 3.33 Å)", "Rh2": "3 Si (1 at 2.40, 1 at 2.41 and 1 at 2.45 Å), 6 Sr at 2.97 to 3.49 Å and 1 Rh at 3.00 Å", "Si": "4 Rh at 2.40 to 2.50 Å and 6 Sr at 3.19 to 3.39 Å"}, "shortest_distances_of_other_pairs_Å": {"Si–Si": 3.75}, "lowest_mixture_of_other_formulas": [{"formula": "SrRh3Si2", "space_group": "Imma", "share_of_atoms": 0.536, "formation_energy_eV_per_atom": -0.954, "structure_is_from": "our own calculations"}, {"formula": "Sr6Rh", "space_group": "Pnma", "share_of_atoms": 0.25, "formation_energy_eV_per_atom": -0.149, "structure_is_from": "Alexandria"}, {"formula": "SrRhSi", "space_group": "P4/nmm", "share_of_atoms": 0.214, "formation_energy_eV_per_atom": -0.847, "structure_is_from": "OQMD"}], "energy_above_that_mixture_meV_per_atom": 47}, "structure": {"cell": {"a": 7.997, "b": 14.583, "c": 6.077}, "sites": [["Sr", "4c", 0.1677, 0.25, 0.096], ["Sr", "8d", 0.0197, 0.1096, 0.6351], ["Rh", "4c", 0.3243, 0.25, 0.5184], ["Rh", "8d", 0.1501, 0.0389, 0.1148], ["Si", "8d", 0.1354, 0.5908, 0.8737]], "relaxed_in": "r²SCAN", "before_relaxation": {"source": "a calculated one from the Alexandria database", "space_group": "Pnma", "cell": {"a": 8.042, "b": 14.651, "c": 6.096}, "sites": [["Sr", "4c", 0.1713, 0.25, 0.0964], ["Sr", "8d", 0.0229, 0.1097, 0.6345], ["Rh", "4c", 0.326, 0.25, 0.5275], ["Rh", "8d", 0.1521, 0.0386, 0.1146], ["Si", "8d", 0.1329, 0.5919, 0.8724]]}}, "notes_on_the_results": {"notes": ["No lower state came from starting with parallel or opposed spins."]}, "run_times": {"relaxation_and_ground_state": ["The learned potential PET-MAD, first guess at the structure, which DFT may not use (32 atoms): 18 s on 4 vCPUs (AMD EPYC).", "r²SCAN single point, 14 runs: from 19 s (32 atoms, 48 k-points, spin-polarised, light settings) to 1.8 min (64 atoms, 24 k-points, spin-polarised, light settings) on 16 vCPUs (Intel Xeon), summing to 11 min.", "r²SCAN relaxation (32 atoms, 60 k-points, 5 steps): 46 s on 16 vCPUs (Intel Xeon).", "r²SCAN single point with band energies (32 atoms, 105 k-points, bands at 84 k-points): 59 s on 16 vCPUs (Intel Xeon).", "Together these used 3.3 vCPU-hours."]}}